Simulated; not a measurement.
{"series": "Ions by the loss of Me from BMeBrₙ, in the gas", "what_changes": "the number of Br ligands, n", "about": "These values are gathered from the members' own records, and the series may have further members that aren't given here. A pair of members is compared in the methods that have both. The methods disagree on it if two put it in opposite orders, each by more than any stated margin, and it's otherwise too close to tell if one is within that margin. Signs are counted likewise. A percentage is null where the mean size is within the margin. Agreement between methods doesn't show that they're right.", "quantities": [{"quantity": "the threshold at 0 K of dissociative attachment, with the electron on what is lost, in eV", "methods_and_checks": ["A threshold is the least energy that an electron has to bring for the parts at rest, with no barrier or resonance calculated, and a negative one means that the step gives out energy. Single points in PySCF, in a triple-zeta basis with diffuse functions (quadruple zeta for CCSD(T)), on ωB97X-D3(BJ) structures, with a shared spin–orbit shift and, unless the value is vertical, zero-point energy. A member may never have been made. Each ion has the lowest form that any start reached. Other isomers weren't searched for, and may lie lower. Thresholds of attachment aren't checked against measurements."], "members": [{"member": "e⁻ + BMe → B + CH3⁻", "ωB97M-V": 4.0, "PBE0-D3(BJ)": 3.99, "r²SCAN-D4": 3.86, "B2GP-PLYP-D3(BJ)": 3.88, "CCSD(T)": 3.83}, {"member": "e⁻ + BMeBr → BBr + CH3⁻", "ωB97M-V": 2.75, "PBE0-D3(BJ)": 3.19, "r²SCAN-D4": 3.18, "B2GP-PLYP-D3(BJ)": 2.96, "CCSD(T)": 2.65}, {"member": "e⁻ + BMeBr2 → BBr2 + CH3⁻", "ωB97M-V": 4.52, "PBE0-D3(BJ)": 4.44, "r²SCAN-D4": 4.25, "B2GP-PLYP-D3(BJ)": 4.44, "CCSD(T)": 4.38}], "agreement": {"margin": 0.05, "all methods": {"on_each_member's_sign": {"agree": 3, "disagree": 0}, "on_each_pair's_order": {"agree": 3, "disagree": 0}}, "PBE0-D3(BJ) against ωB97M-V": {"on_each_member's_sign": {"agree": 3, "disagree": 0}, "on_each_pair's_order": {"agree": 3, "disagree": 0}, "mean_difference": 0.117, "mean_absolute_difference_as_percent_of_the_mean_size": 4.7, "mean_absolute_difference_in_changes_between_members_as_percent_of_their_mean_size": 29.4}, "r²SCAN-D4 against ωB97M-V": {"on_each_member's_sign": {"agree": 3, "disagree": 0}, "on_each_pair's_order": {"agree": 3, "disagree": 0}, "mean_difference": 0.00667, "mean_absolute_difference_as_percent_of_the_mean_size": 7.5, "mean_absolute_difference_in_changes_between_members_as_percent_of_their_mean_size": 39.5}, "B2GP-PLYP-D3(BJ) against ωB97M-V": {"on_each_member's_sign": {"agree": 3, "disagree": 0}, "on_each_pair's_order": {"agree": 3, "disagree": 0}, "mean_difference": 0.00333, "mean_absolute_difference_as_percent_of_the_mean_size": 3.6, "mean_absolute_difference_in_changes_between_members_as_percent_of_their_mean_size": 18.6}, "CCSD(T) against ωB97M-V": {"on_each_member's_sign": {"agree": 3, "disagree": 0}, "on_each_pair's_order": {"agree": 3, "disagree": 0}, "mean_difference": -0.137, "mean_absolute_difference_as_percent_of_the_mean_size": 3.6, "mean_absolute_difference_in_changes_between_members_as_percent_of_their_mean_size": 4.0}}}, {"quantity": "the threshold at 0 K of dissociative ionisation, in eV", "methods_and_checks": ["A threshold is the least energy that an electron has to bring for the parts at rest, with no barrier or resonance calculated, and a negative one means that the step gives out energy. Single points in PySCF, in a triple-zeta basis with diffuse functions (quadruple zeta for CCSD(T)), on ωB97X-D3(BJ) structures, with a shared spin–orbit shift and, unless the value is vertical, zero-point energy. A member may never have been made. Each ion has the lowest form that any start reached. Other isomers weren't searched for, and may lie lower. The check that follows covers only the members that are marked as within it. On 16 measured thresholds of dissociative ionisation (of halomethanes, three hydrides and three carbonyls), ωB97M-V is off by a mean of 0.25 eV (2.1%), which passes the limit of 3% that was set beforehand, as do its trends."], "members": [{"member": "e⁻ + BMe → B⁺ + CH3 + 2 e⁻", "ωB97M-V": 12.3, "PBE0-D3(BJ)": 12.56, "r²SCAN-D4": 12.49, "B2GP-PLYP-D3(BJ)": 12.3, "CCSD(T)": 12.12}, {"member": "e⁻ + BMeBr → BBr⁺ + CH3 + 2 e⁻", "ωB97M-V": 12.49, "PBE0-D3(BJ)": 12.57, "r²SCAN-D4": 12.36, "B2GP-PLYP-D3(BJ)": 12.39, "CCSD(T)": 12.42}, {"member": "e⁻ + BMeBr2 → BBr2⁺ + CH3 + 2 e⁻", "ωB97M-V": 11.58, "PBE0-D3(BJ)": 11.58, "r²SCAN-D4": 11.36, "B2GP-PLYP-D3(BJ)": 11.46, "CCSD(T)": 11.56}], "agreement": {"margin": 0.05, "all methods": {"on_each_member's_sign": {"agree": 3, "disagree": 0}, "on_each_pair's_order": {"agree": 2, "disagree": 1}}, "PBE0-D3(BJ) against ωB97M-V": {"on_each_member's_sign": {"agree": 3, "disagree": 0}, "on_each_pair's_order": {"agree": 2, "disagree": 0, "too_close_to_tell": 1}, "mean_difference": 0.113, "mean_absolute_difference_as_percent_of_the_mean_size": 0.9, "mean_absolute_difference_in_changes_between_members_as_percent_of_their_mean_size": 28.6}, "r²SCAN-D4 against ωB97M-V": {"on_each_member's_sign": {"agree": 3, "disagree": 0}, "on_each_pair's_order": {"agree": 2, "disagree": 1}, "mean_difference": -0.0533, "mean_absolute_difference_as_percent_of_the_mean_size": 1.5, "mean_absolute_difference_in_changes_between_members_as_percent_of_their_mean_size": 45.1}, "B2GP-PLYP-D3(BJ) against ωB97M-V": {"on_each_member's_sign": {"agree": 3, "disagree": 0}, "on_each_pair's_order": {"agree": 3, "disagree": 0}, "mean_difference": -0.0733, "mean_absolute_difference_as_percent_of_the_mean_size": 0.6, "mean_absolute_difference_in_changes_between_members_as_percent_of_their_mean_size": 13.2}, "CCSD(T) against ωB97M-V": {"on_each_member's_sign": {"agree": 3, "disagree": 0}, "on_each_pair's_order": {"agree": 3, "disagree": 0}, "mean_difference": -0.09, "mean_absolute_difference_as_percent_of_the_mean_size": 0.7, "mean_absolute_difference_in_changes_between_members_as_percent_of_their_mean_size": 17.6}}}, {"quantity": "the threshold at 0 K of dissociative attachment, with the electron on what remains, in eV", "methods_and_checks": ["A threshold is the least energy that an electron has to bring for the parts at rest, with no barrier or resonance calculated, and a negative one means that the step gives out energy. Single points in PySCF, in a triple-zeta basis with diffuse functions (quadruple zeta for CCSD(T)), on ωB97X-D3(BJ) structures, with a shared spin–orbit shift and, unless the value is vertical, zero-point energy. A member may never have been made. Each ion has the lowest form that any start reached. Other isomers weren't searched for, and may lie lower. Thresholds of attachment aren't checked against measurements."], "members": [{"member": "e⁻ + BMe → B⁻ + CH3", "ωB97M-V": 3.73, "PBE0-D3(BJ)": 3.45, "r²SCAN-D4": 3.15, "B2GP-PLYP-D3(BJ)": 3.61, "CCSD(T)": 3.63}, {"member": "e⁻ + BMeBr → BBr⁻ + CH3", "ωB97M-V": 2.66, "PBE0-D3(BJ)": 2.74, "r²SCAN-D4": 2.62, "B2GP-PLYP-D3(BJ)": 2.7, "CCSD(T)": 2.54}, {"member": "e⁻ + BMeBr2 → BBr2⁻ + CH3", "ωB97M-V": 2.88, "PBE0-D3(BJ)": 2.92, "r²SCAN-D4": 2.73, "B2GP-PLYP-D3(BJ)": 2.89, "CCSD(T)": 2.72}], "agreement": {"margin": 0.05, "all methods": {"on_each_member's_sign": {"agree": 3, "disagree": 0}, "on_each_pair's_order": {"agree": 3, "disagree": 0}}, "PBE0-D3(BJ) against ωB97M-V": {"on_each_member's_sign": {"agree": 3, "disagree": 0}, "on_each_pair's_order": {"agree": 3, "disagree": 0}, "mean_difference": -0.0533, "mean_absolute_difference_as_percent_of_the_mean_size": 4.3, "mean_absolute_difference_in_changes_between_members_as_percent_of_their_mean_size": 33.6}, "r²SCAN-D4 against ωB97M-V": {"on_each_member's_sign": {"agree": 3, "disagree": 0}, "on_each_pair's_order": {"agree": 3, "disagree": 0}, "mean_difference": -0.257, "mean_absolute_difference_as_percent_of_the_mean_size": 8.3, "mean_absolute_difference_in_changes_between_members_as_percent_of_their_mean_size": 50.5}, "B2GP-PLYP-D3(BJ) against ωB97M-V": {"on_each_member's_sign": {"agree": 3, "disagree": 0}, "on_each_pair's_order": {"agree": 3, "disagree": 0}, "mean_difference": -0.0233, "mean_absolute_difference_as_percent_of_the_mean_size": 1.8, "mean_absolute_difference_in_changes_between_members_as_percent_of_their_mean_size": 15.0}, "CCSD(T) against ωB97M-V": {"on_each_member's_sign": {"agree": 3, "disagree": 0}, "on_each_pair's_order": {"agree": 3, "disagree": 0}, "mean_difference": -0.127, "mean_absolute_difference_as_percent_of_the_mean_size": 4.1, "mean_absolute_difference_in_changes_between_members_as_percent_of_their_mean_size": 5.6}}}]}